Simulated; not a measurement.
{"formula": "MnRhIr2", "space_group": "I4/mmm", "property": "Bader charges", "method": {"name": "r²SCAN, with Bader's analysis of the density", "program": "our DFT code", "known_error": "In our tests on over 100 crystals, our DFT code's and VASP's mean charges of an element differed by 0.01 e in the median, and by about 0.3 e at most, in perchlorates, where our DFT code's match a calculation with all the electrons."}, "notes": ["A Bader charge is not an oxidation state: in a salt it's usually smaller, and in an alloy it also counts how the atoms share the space.", "Our own script averages the atoms' charges, and gives any maximum of the density on a bond between two like atoms of a non-metal or metalloid to those atoms.", "Electrons between the atoms, as in an electride, count as an atom's unless the density has a maximum there.", "The values leave out spin–orbit coupling.", "The remaining notes are on the crystal's structure and ground state.", "r²SCAN can give a metal moments that are too large, or that the real one lacks, and can choose the wrong order."], "values": {"mean_charges_e": {"Mn": 0.97, "Rh": -0.09, "Ir": -0.44}, "mean_basin_volumes_Å3": {"Mn": 9.3, "Rh": 13.9, "Ir": 16.1}}, "structure": {"cell": {"a": 3.809, "c": 7.643}, "sites": [["Mn", "2a", 0, 0, 0], ["Rh", "2b", 0, 0, 0.5], ["Ir", "4d", 0, 0.5, 0.25]], "relaxed_in": "r²SCAN", "starting_structure": "a calculated one from the Alexandria database"}, "ground_state": {"method": "r²SCAN", "program": "our DFT code", "energy_above_hull_meV_per_atom": 21, "magnetic_order": "antiferromagnetic"}, "run_times": {"this_property": ["Our DFT code, r²SCAN single point with Bader charges (8 atoms, 810 k-points, spin-polarised): 64 s on 4 vCPUs (Intel Xeon)."]}}